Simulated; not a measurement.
{"title": "On bare CoO(100), one Co atom takes 1 acac", "sort": "removal by an acid", "process": "A model of a step in thermal atomic layer etching. Materials and reagents are varied systematically, so this pair needn't be a known or workable etch.", "surface": "bare CoO(100). The reacting atom is one of the top Co atoms, chosen for its low coordination. It starts with 5 O as neighbours.", "notation": "Each energy is that of its equation's right side less the left, so it's negative where energy is released. What isn't in square brackets is a gas. acac is acetylacetonate.", "series": [{"series": "On oxides, a metal atom takes 1 acac", "what_changes": "the surface", "here": "bare CoO(100)"}, {"series": "On the (100) face of a rock-salt oxide, a metal atom takes 1 acac", "what_changes": "the compound", "here": "CoO"}, {"series": "On bare CoO(100), one Co atom takes 1 of an anionic ligand", "what_changes": "the ligand", "here": "acac"}, {"series": "On bare CoO(100), one Co atom takes one acac after another", "what_changes": "their number", "here": 1}], "method": {"slab": "The slab was cut from the crystal, at r²SCAN+rVV10's lattice, as a stoichiometric and nonpolar one whose ending the learned potential PET-MAD chose. Both its sides were relaxed in r²SCAN+rVV10 before its lowest atoms were held. Its ions start in high spin, in an antiferromagnetic order. The searches for lower electronic states keep that order, and no Hubbard U is used. For this record DFT relaxed all but the 32 held atoms of the slab's 128 (Co₆₄O₆₄), in a periodic cell of 11.94 by 12.27 Å at 76° (1.42 nm²) that is 25 Å high.", "dft": "Plane-wave PAW DFT in our DFT code, with a cutoff of 570 eV (around which the plane waves fade out), the Γ point alone, Gaussian smearing of 0.02 eV and a dipole correction. Each gas is one molecule in a box, at the same cutoff. Structures were converged on r²SCAN+rVV10's own forces, to 0.03 eV/Å unless a doubt says otherwise, by our optimiser, in which a learned potential only chooses the next point. Each energy is then a single point with a search for lower electronic states, magnetic ones included. The values in HSE06-D3(BJ), rev-vdW-DF2 and RPBE are such single points on r²SCAN+rVV10's structures, and not those methods' own minima or saddles. RPBE has no dispersion term, so can put a state that dispersion binds, as it does a large adsorbed molecule, far too high. The values on a finer k-mesh are single points on the same structures.", "search": "Each changed surface was searched with the potential PET-MAD-S 1.6, learned from r²SCAN without spin, with D3(BJ) added, in 432 relaxations from random starts, short hot dynamics, ligands placed anew, hops of anions and hops of protons. That potential was shown Mg in place of Co, and Zn for the reacting atom. The lowest forms were then annealed and ranked again by a second learned potential, for further starts. Only forms in which every ligand is whole and bonded to the reacting atom, and no other metal atom has moved by over 1.6 Å, were counted. Those counts include a deeper search, from new starts and with more moves of anions, for the surface with 1 acac on its Co atom and 1 H on its O atoms. Molecules' shapes and spins were searched with the learned potential OrbMol-v2. DFT relaxed the lowest one or few of each, and its own lowest is given. A lower form may exist."}, "known_errors": ["This sort missed our check against whether acetylacetone etches oxide powders continuously, a little or not at all, which tests only an order. Over 9 cases, the energy of an atom's whole removal from one flat face in r²SCAN+rVV10 put 7 of 20 like pairs (35%) in the measured order, where the mark was 75% and chance gives 50%. So these energies alone don't tell which oxides an acid etches. No other acid was tested. Split afterwards, 4 of 6 pairs of one valence were right, but only 3 of the other 14. The likely reason is that these energies lack the entropy of the gas that is used up, and so favour a metal that takes more ligands.", "A search with twice the effort and another seed led DFT to a form of one of the changed surfaces over 0.1 eV lower in 11 of 46 repeated cases (by up to 1.33 eV). Those repeats were made without any deeper search. On halides, slabs with 1.5 to 2.1 times the atoms changed 12 cases' energies by 0.076 eV on average (2.1% of their mean size), and by at most 0.22. VASP, on the same structures and where it found the same total moments, changed 26 cases' energies by 0.035 eV on average (1.3% of their mean size), and by at most 0.18. A finer k-mesh changed 24 cases' energies by 0.007 eV on average (0.2% of their mean size), and by at most 0.08.", "With two or more ligands on the atom, one search alone can miss a far lower form. ", "Molecules and crystals passed our check of the changes between like cases, against measured or tabulated enthalpies, which include the vibrations that these energies lack. r²SCAN+rVV10's mean errors, with their shares of the enthalpies' mean size, were 0.17 eV (5%) for 19 sublimations of halides, 0.10 eV (9%) for 13 gaseous dimers and adducts, 0.31 eV (33%) for 9 gas reactions that each exchange two to four F for Cl (half of it from InF₃ alone) and 0.33 eV (35%) for 4 reactions that form gaseous acetylacetonates. In the first two groups its values mostly lie above the enthalpies. On r²SCAN+rVV10's structures the four shares were 4, 8, 50 and 52% in HSE06-D3(BJ); 11, 10, 39 and 46% in rev-vdW-DF2; 43, 42, 41 and 53% in RPBE; 4, 5, 35 and 24% in ωB97M-V.", "Energies are electronic ones, extrapolated to no smearing, with no zero-point, thermal or entropy terms and no spin–orbit coupling. They hold for this slab and coverage, and the slab's size wasn't varied for this case.", "These are differences between minima. No barrier was calculated, nor any decomposition of the ligands, and each gas is the one written molecule, though some would condense or form larger ones."], "values": [{"quantity": "energy to take up the last ligand from its acid", "definition": "[the starting surface] + Hacac → [the surface with 1 acac on its Co atom and 1 H on its O atoms]", "eV": {"r²SCAN+rVV10": -1.53, "HSE06-D3(BJ)": -1.39, "rev-vdW-DF2": -1.29, "RPBE": 0.03, "r²SCAN+rVV10 on a finer k-mesh": -1.51}, "agreement": "The 3 methods with dispersion agree on the sign, and span 0.24 eV, or 16% of r²SCAN+rVV10's value."}], "notes": ["In rev-vdW-DF2 a slab has next to no gap where r²SCAN+rVV10 gives it one, so those values are less sure.", "HSE06-D3(BJ)'s values are less sure, since the program warned of the starting surface and the surface with 1 acac on its Co atom and 1 H on its O atoms (dispersion reference change).", "D3's coefficients for Co switch near these structures, by a step of about 0.08 eV for each such atom, so HSE06-D3(BJ)'s values, and any that build on them, are less sure."], "states": {"about": "All of these are r²SCAN+rVV10's, unless a key names another method. An atom's number is its place in the cell, and a bonded neighbour is any atom within about 1.3 times the sum of the covalent radii. Atoms' moments are Hirshfeld's. A slab's gap and edges are those of the whole thin slab at its k-points, surface states and underside included, so they aren't the material's own. The dipole is the whole cell's, and is positive where its positive end is on top. Numbers differ from state to state. Positions are those of the reacting atom, its ligands and their bonded neighbours, or of the atoms around a vacancy, with the vacuum along +z.", "each": [{"state": "the starting surface", "formula": "Co₆₄O₆₄", "bonded_neighbours_Å": {"Co55": "O103 2.09, O106 2.09, O81 2.10, O108 2.12, O105 2.12"}, "bonds_that_tie_it_to_the_surface_Å": {"Co55": [2.09, 2.09, 2.1, 2.12, 2.12]}, "bader_charges_e": {"Co55": 1.3}, "moments_muB": {"cell": 0.0, "Co55": 2.58, "sizes on the other Co": "2.53 to 2.58"}, "gap_eV": {"r²SCAN+rVV10": 1.05, "HSE06-D3(BJ)": 3.11}, "band_edges_from_the_vacuum_eV": {"r²SCAN+rVV10": {"highest_filled": -4.02, "lowest_empty": -2.96}, "HSE06-D3(BJ)": {"highest_filled": -5.07, "lowest_empty": -1.96}}, "dipole_e_Å": -0.01, "positions_Å": "Co55 2.99 6.04 12.30; O81 2.99 5.98 10.21; O103 1.49 7.51 12.33; O105 1.49 4.53 12.33; O106 4.48 7.51 12.33; O108 4.48 4.53 12.33"}, {"state": "the surface with 1 acac on its Co atom and 1 H on its O atoms", "formula": "Co₆₄C₅H₈O₆₆", "other_starts_relaxed_by_dft_lie_higher_by_eV": [0.0, 0.19, 0.3], "bonded_neighbours_Å": {"Co55": "O135 1.97, O81 2.10, O103 2.10, O106 2.14, O105 2.18", "H143": "O108 0.98"}, "bonds_that_tie_it_to_the_surface_Å": {"Co55": [2.1, 2.1, 2.14, 2.18]}, "ligands'_bonds_to_metal_atoms_Å": ["acac: O129–Co62 1.98, O135–Co55 1.97"], "rise_from_its_starting_place_Å": 0.1, "bader_charges_e": {"Co55": 1.35, "O129": -1.25, "O135": -1.25, "sum over the ligands": -0.75}, "moments_muB": {"cell": 0.0, "Co55": 2.56, "sizes on the other Co": "2.53 to 2.58"}, "gap_eV": {"r²SCAN+rVV10": 1.05, "HSE06-D3(BJ)": 3.14}, "band_edges_from_the_vacuum_eV": {"r²SCAN+rVV10": {"highest_filled": -3.87, "lowest_empty": -2.82}, "HSE06-D3(BJ)": {"highest_filled": -5.03, "lowest_empty": -1.88}}, "dipole_e_Å": 0.1, "positions_Å": "Co55 2.93 6.11 12.40; Co62 2.95 2.94 12.41; O81 3.02 5.97 10.31; O103 1.44 7.57 12.28; O105 1.43 4.54 12.26; O106 4.51 7.55 12.30; O108 4.72 4.53 12.63; O129 3.06 3.11 14.37; C130 2.08 3.27 15.17; C131 1.46 2.01 15.71; C132 1.58 4.52 15.57; C133 2.07 5.76 15.16; C134 1.43 7.02 15.67; O135 3.05 5.91 14.36; H136 0.63 2.20 16.40; H137 2.22 1.42 16.21; H138 1.10 1.42 14.86; H139 0.75 4.52 16.28; H140 0.59 6.84 16.33; H141 1.11 7.61 14.80; H142 2.19 7.62 16.18; H143 4.35 4.55 13.54"}, {"state": "Hacac", "formula": "C₅H₈O₂", "bonded_neighbours_Å": {"H1": "O8 1.03"}, "bader_charges_e": {"H1": 0.65, "O8": -1.2}}]}, "run_times": ["r²SCAN+rVV10 relaxation in our DFT code, with the learned potential PET-MAD choosing the steps, 6 runs (128 to 143 atoms): 1,036 to 3,300 s each on 16 vCPUs (AMD EPYC).", "r²SCAN+rVV10 single point in our DFT code, with a search for lower electronic states, 6 runs (128 to 143 atoms): 737 to 2,095 s each on 16 vCPUs (AMD EPYC).", "search for low forms with the learned potential PET-MAD and D3(BJ), 4 runs (129 to 143 atoms): 1,459 to 3,623 s each on 16 vCPUs (AMD EPYC).", "search for low forms with the learned potential PET-MAD and D3(BJ) (128 atoms): 2,340 s on 32 vCPUs (AMD EPYC).", "rev-vdW-DF2 single point in our DFT code, with a search for lower electronic states, 2 runs (128 to 143 atoms): 273 to 298 s each on 16 vCPUs (AMD EPYC).", "RPBE single point in our DFT code, with a search for lower electronic states, 2 runs (128 to 143 atoms): 572 to 866 s each on 16 vCPUs (AMD EPYC).", "HSE06-D3(BJ) single point in our DFT code, with a search for lower electronic states (128 atoms): 78 s on one H200.", "anneals by molecular dynamics, and relaxations with a learned potential, and not DFT (143 atoms): 116 s on one shared H100.", "HSE06-D3(BJ) single point in our DFT code, with a search for lower electronic states (143 atoms): 103 s on one H100.", "r²SCAN+rVV10 single point in our DFT code, with a search for lower electronic states (143 atoms): 1,901 s on 32 vCPUs (AMD EPYC).", "search for a molecule's low forms with the learned potential OrbMol-v2 (15 atoms): 105 s on 8 vCPUs (AMD EPYC).", "r²SCAN+rVV10 relaxation of a molecule in our DFT code, with the learned potential OrbMol-v2 choosing the steps (15 atoms): 28 s on 16 vCPUs (AMD EPYC).", "r²SCAN+rVV10 single point of a molecule in our DFT code, with a search for lower electronic states, 2 runs (15 atoms): 47 to 48 s each on 8 vCPUs (AMD EPYC).", "rev-vdW-DF2 single point of a molecule in our DFT code, with a search for lower electronic states (15 atoms): 30 s on 8 vCPUs (AMD EPYC).", "RPBE single point of a molecule in our DFT code, with a search for lower electronic states (15 atoms): 18 s on 8 vCPUs (AMD EPYC).", "HSE06-D3(BJ) single point of a molecule in our DFT code, with a search for lower electronic states (15 atoms): 13 s on one H200.", "ωB97M-V single point of a molecule in our DFT code, with a search for lower electronic states (15 atoms): 21 s on one H200."]}